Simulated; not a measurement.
{"formula": "YSI", "space_group": "Pmmn", "property": "refractive index and optical absorption", "method": {"name": "r²SCAN+rVV10 by independent particles, moved to HSE06's gap, without excitons, local fields, phonons or spin–orbit coupling", "program": "dft", "known_error": "In our tests on 54 crystals with direct gaps over 1.2 eV, it missed the refractive index measured below the gap by 3% on average, while Abbe numbers were about a quarter too high, and absorption near the edge was often only half the measured."}, "notes": ["Local fields would lower the index and the absorption most for light polarised perpendicular to its layers. In our tests on four layered semiconductors, that index less the one within the layers was 0.2 to 0.6 too high, so a large birefringence may be half the real one, and a small one many times too small or of the wrong sign. If p, d or f levels of I form a band edge, spin–orbit coupling mixes them, which can brighten a weak or forbidden transition, though not one that parity forbids, and can shrink the spread between polarisations.", "The onsets share the error of HSE06's gap. In our tests on 150 semiconductors to which it gave 1 to 4 eV, HSE06 missed the measured gap by 0.3 eV on average, and was up to about 1 eV too narrow in ionic ones.", "The remaining notes are on the crystal's structure and ground state.", "The gap in r²SCAN+rVV10 is typically 20 to 30% too narrow, by our tests.", "With spin–orbit coupling a gap in r²SCAN+rVV10 is usually too narrow, so it needn't be nearer the real one than the gap without."], "caution": "Some of these results are doubtful; see the notes after them.", "structure": {"origin_choice": 2, "cell": {"a": 4.172, "b": 5.341, "c": 9.163}, "sites": [["Y", "2a", 0.25, 0.25, 0.1221], ["S", "2b", 0.25, 0.75, 0.0715], ["I", "2b", 0.25, 0.75, 0.6377]], "relaxed_in": "r²SCAN+rVV10", "starting_structure": "a calculated one, made by putting other elements into a structure from the Materials Project or the Crystallography Open Database and relaxing it with the learned potential PET-OMat"}, "values": {"refractive_index_at_long_wavelengths": 2.16, "electronic_permittivity": 4.67, "refractive_index_at_589_nm": 2.27, "refractive_index_at_589_nm_by_polarisation": {"along a": 2.33, "along b": 2.25, "along c": 2.22}, "birefringence_at_long_wavelengths": 0.087, "birefringence_at_589_nm": 0.109, "abbe_number": 15, "onset_of_direct_absorption_at_1_per_μm_eV": 3.78, "onset_above_band_gap_eV": 0.26, "onset_of_direct_absorption_at_10_per_μm_eV": 3.96, "direct_absorption_at_589_nm_per_μm": 0, "efficiency_of_an_ideal_solar_cell_0.5_μm_thick_by_direct_absorption_percent": 0.3}, "ground_state": {"method": "r²SCAN+rVV10", "program": "dft", "energy_above_hull_meV_per_atom": 0, "magnetic_order": "none"}, "notes_on_the_results": {"notes": ["Every transition is moved up by 0.57 eV, which makes the least direct gap 3.55 eV, as in HSE06. The band gap in HSE06 is 3.52 eV, and without phonons nothing is absorbed between the two.", "The transition across r²SCAN+rVV10's least direct gap, at Γ, is forbidden or nearly so: its Kane energy 2|p|²/m is under 0.01 eV. The first transition at that point whose mean Kane energy is 1 eV or more lies 0.38 eV higher.", "Some polarisation reaches 1 per μm at 3.74 eV, and at 3.89 eV all of them do, a spread of 0.15 eV. By axis, it is first reached at 3.89 eV along a, 3.74 eV along b and 3.88 eV along c.", "Up to 11 eV, the mean ε₂, smoothed by 0.1 eV, has peaks of 6.5 at 4.5 eV, 5.6 at 5.6 eV and 7.1 at 7.5 eV.", "Spin–orbit coupling, which is left out, narrows the least direct gap by 0.19 eV, and may move the onsets by as much."]}, "run_times": {"this_property": ["HSE06 single point with band energies (6 atoms, 64 k-points, bands at 5 k-points): 25 s on 16 vCPUs (AMD EPYC).", "r²SCAN+rVV10 single point with independent-particle optics (6 atoms, 80 k-points, 40-point k-mesh for the optics, 80 bands, k·p interpolation between the k-points): 33 s on 4 vCPUs (AMD EPYC).", "r²SCAN+rVV10 single point with independent-particle optics (6 atoms, 80 k-points, 1 k-point for the optics, 25 empty bands): 11 s on 4 vCPUs (AMD EPYC).", "Together these used 9.6 vCPU-minutes."]}}